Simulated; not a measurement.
{"formula": "C7H5O2Cl", "space_group": "P2_1", "property": "effective masses", "method": {"name": "r²SCAN+rVV10 without spin–orbit coupling or phonons, as the bare bands' conductivity masses, averaged over each edge's carriers at 300 K", "program": "The DFT code and BoltzTraP2 26.3.1"}, "notes": ["A carrier's mass is the harmonic mean over directions.", "The distance to the next band is the least at one k-point, among the states within 0.1 eV of the edge.", "Values are capped at 50 mₑ. A heavier mass is only rough, and the interpolation's noise can make it far too light.", "Coordinates of k are in the reciprocal axes of the conventional cell.", "The remaining notes are on the crystal's structure and ground state.", "In a crystal of molecules, the gap in r²SCAN+rVV10 was typically 35 to 45% narrower than by G₀W₀ in our tests."], "caution": "Some of these results are doubtful; see the notes after them.", "structure": {"cell": {"a": 3.701, "b": 5.534, "c": 15.068, "beta": 93.23}, "sites": [["C", "2a", 0.0106, 0, 0.2031], ["C", "2a", 0.0527, 0.0647, 0.2926], ["C", "2a", 0.1258, 0.153, 0.1382], ["C", "2a", 0.2173, 0.2881, 0.316], ["C", "2a", 0.2603, 0.3635, 0.4079], ["C", "2a", 0.2874, 0.3734, 0.1615], ["C", "2a", 0.3358, 0.4417, 0.2493], ["H", "2a", 0.0211, 0.4794, 0.5872], ["H", "2a", 0.117, 0.3298, 0.8151], ["H", "2a", 0.0892, 0.1021, 0.0689], ["H", "2a", 0.396, 0.5385, 0.421], ["H", "2a", 0.4631, 0.6116, 0.2687], ["O", "2a", 0.0662, 0.4107, 0.6473], ["O", "2a", 0.1518, 0.243, 0.4699], ["Cl", "2a", 0.4276, 0.5598, 0.077]], "relaxed_in": "r²SCAN+rVV10", "starting_structure": "a measured one from the Crystallography Open Database"}, "values": {"electron_mass_mₑ": 5.1, "electron_masses_by_direction_mₑ": {"along a": 3.2, "along b": 3.6, "normal to the ab plane": "over 50"}, "electron_density_of_states_mass_mₑ": 6.8, "effective_density_of_conduction_states_at_300_K_per_cm3": 4.5e+20, "conduction_bottom_at": "near k = (0.5, 0.47, −0.5)", "distance_to_the_next_conduction_band_eV": 0.0, "hole_mass_mₑ": 12, "hole_masses_by_direction_mₑ": {"along b": 8.4, "at 10° from a": 11, "at 10° from the normal to the ab plane": 26}, "hole_density_of_states_mass_mₑ": 17, "effective_density_of_valence_states_at_300_K_per_cm3": 1.8e+21, "valence_top_at": "near k = (0.29, 0.4, −0.5)", "distance_to_the_next_valence_band_eV": 0.0}, "ground_state": {"method": "r²SCAN+rVV10", "program": "dft", "energy_above_hull_meV_per_atom": 265, "magnetic_order": "none"}, "notes_on_the_results": {"notes": ["Electrons, whose edge lies at a point near k = (0.5, 0.47, −0.5): 3.22 mₑ along a, 3.58 along b and 250 normal to the ab plane, with a harmonic mean of 5.06. Their density-of-states mass, with all bands and valleys, is 6.81 mₑ. At the edge's own wavevector, the next band lies 0.01 eV higher. Among the states within 0.1 eV of the edge, that vertical distance falls to zero.", "HSE06 puts the conduction bottom at zone-boundary point k = (0.5, 0.5, 0), so the electrons' masses may differ from these.", "The remaining notes are on the crystal's structure and ground state.", "Its volume ends 7% smaller than in the measured structure from which it began. The calculation leaves out thermal and zero-point expansion."], "on_the_method": {"known_error": "We have no test on crystals of molecules or on bands as narrow as its electrons' and holes', whose masses depend strongly on the functional, and whose real carriers often hop as small polarons."}}, "run_times": {"this_property": ["r²SCAN+rVV10 single point with band energies, 5 runs (30 atoms, 30 k-points): from 5 s (bands at 21 k-points) to 39 s (bands at 320 k-points) on 16 vCPUs (AMD EPYC), summing to 2.2 min.", "r²SCAN+rVV10 single point with band energies (30 atoms, 30 k-points, bands at 2 k-points): 14 s on 4 vCPUs (AMD EPYC).", "BoltzTraP2, band interpolation and Boltzmann transport (30 atoms, 4 bands, 318 irreducible k-points): 4 s on 4 vCPUs (AMD EPYC).", "Together these used 37 vCPU-minutes."]}}